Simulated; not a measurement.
{"formula": "Ag2Au", "space_group": "Immm", "property": "Bader charges", "method": {"name": "r²SCAN, with Bader's analysis of the density", "program": "our DFT code", "known_error": "In our tests on over 100 crystals, our DFT code's and VASP's mean charges of an element differed by 0.01 e in the median, and by about 0.3 e at most, in perchlorates, where our DFT code's match a calculation with all the electrons."}, "notes": ["A Bader charge is not an oxidation state: in a salt it's usually smaller, and in an alloy it also counts how the atoms share the space.", "Our own script averages the atoms' charges, and gives any maximum of the density on a bond between two like atoms of a non-metal or metalloid to those atoms.", "Electrons between the atoms, as in an electride, count as an atom's unless the density has a maximum there.", "The values leave out spin–orbit coupling."], "structure": {"cell": {"a": 2.883, "b": 4.149, "c": 8.702}, "sites": [["Ag", "4i", 0, 0, 0.3332], ["Au", "2a", 0, 0, 0]], "relaxed_in": "r²SCAN", "starting_structure": "a calculated one from the Alexandria database"}, "values": {"mean_charges_e": {"Ag": 0.15, "Au": -0.29}, "mean_basin_volumes_Å3": {"Ag": 16.3, "Au": 19.4}}, "ground_state": {"method": "r²SCAN", "program": "our DFT code", "energy_above_hull_meV_per_atom": 0, "magnetic_order": "none"}, "run_times": {"this_property": ["Our DFT code, r²SCAN single point with Bader charges (3 atoms, 4,320 k-points): 22 s on 4 vCPUs (AMD EPYC)."]}}